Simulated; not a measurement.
{"formula": "Cs2RbMnF6", "space_group": "I4/m", "property": "effective masses", "method": {"name": "r²SCAN+U without spin–orbit coupling or phonons, as the bare bands' conductivity masses, averaged over each edge's carriers at 300 K", "program": "The DFT code and BoltzTraP2 26.3.1"}, "notes": ["A carrier's mass is the harmonic mean over directions.", "The distance to the next band is the least at one k-point, among the states within 0.1 eV of the edge.", "A density-of-states mass is that of one band with both spins which would hold as many carriers.", "The moments are held in their order, which a real crystal may have lost at 300 K. Another order, even of nearly the same energy, can halve or double a heavy mass.", "Values are capped at 50 mₑ. A heavier mass is only rough, and the interpolation's noise can make it far too light.", "These masses can depend strongly on the U, and with the same U two codes differed by a quarter in one of our tests. Real carriers in such a crystal may hop as small polarons, which are left out.", "Coordinates of k are in the reciprocal axes of the conventional cell.", "The remaining notes are on the crystal's structure and ground state.", "In our tests on five chlorides and bromides, the gap in r²SCAN with a U was up to 1.5 eV too narrow. We have tested no fluoride, whose gap may be several eV too narrow.", "r²SCAN+U can choose the wrong magnetic order, or give one to a crystal that really has none."], "caution": "Some of these results are doubtful; see the notes after them.", "structure": {"cell": {"a": 6.417, "c": 9.531}, "sites": [["Cs", "4d", 0, 0.5, 0.25], ["Rb", "2a", 0, 0, 0], ["Mn", "2b", 0, 0, 0.5], ["F", "4e", 0, 0, 0.2796], ["F", "8h", 0.2896, 0.2979, 0]], "relaxed_in": "r²SCAN+U (U = 1.7 eV on Mn)", "starting_structure": "a calculated one from the Open Quantum Materials Database"}, "values": {"electron_mass_mₑ": 5.0, "electron_masses_by_direction_mₑ": {"in the ab plane": 3.3, "along c": "over 50"}, "electron_density_of_states_mass_mₑ": 5.8, "effective_density_of_conduction_states_at_300_K_per_cm3": 3.5e+20, "conduction_bottom_at": "zone-boundary point k = (0.5, 0.5, 0)", "distance_to_the_next_conduction_band_of_its_spin_eV": 3.22, "distance_to_the_conduction_bottom_of_the_other_spin_eV": 2.04, "hole_mass_mₑ": 4.2, "hole_masses_by_direction_mₑ": {"in the ab plane": 31, "along c": 1.6}, "hole_density_of_states_mass_mₑ": 8.1, "effective_density_of_valence_states_at_300_K_per_cm3": 5.8e+20, "valence_top_at": "zone-boundary point k = (0.5, 0, 0.5)", "distance_to_the_next_valence_band_of_its_spin_eV": 1.79, "distance_to_the_valence_top_of_the_other_spin_eV": 2.25}, "ground_state": {"method": "r²SCAN+U", "program": "dft", "energy_above_hull_meV_per_atom": 0, "magnetic_order": "ferromagnetic", "kind_of_order_is_decided_in_this_method": false}, "notes_on_the_results": {"notes": ["Electrons, whose edge lies at the zone-boundary point k = (0.5, 0.5, 0): 3.31 mₑ in the ab plane and 4600 along c, with a harmonic mean of 4.97. Their density-of-states mass, that of one band with both spins which would hold as many carriers as all their valleys do, is 5.77 mₑ. At the edge's own wavevector, the next band of its spin lies 4.88 eV higher. Among the states within 0.1 eV of the edge, that vertical distance falls to about 3.22 eV. The other spin's edge lies about 2.04 eV higher.", "The gap of these bands, 1.71 eV, is well under HSE06's, 3.54, but HSE06 can overstate the gaps of such compounds, so either may be the nearer.", "The remaining notes are on the crystal's structure and ground state.", "The crystal's structure is within 0.1 Å of space group I4/mmm.", "The magnetic order is undecided, since the lowest states are too close to rank with confidence."], "on_the_method": {"known_error": "We have no test on magnets or on bands as narrow as its electrons' and holes', whose masses depend strongly on the functional and the U, and whose real carriers often hop as small polarons."}}, "run_times": {"this_property": ["r²SCAN+U single point with band energies, 5 runs (10 atoms, 6×6×6 k-mesh, spin-polarised): from 9 s (bands at 48 k-points) to 40 s (bands at 320 k-points) on 16 vCPUs (Intel Xeon), summing to 2.2 min.", "BoltzTraP2, band interpolation and Boltzmann transport (10 atoms, 2 bands, 566 irreducible k-points): 4 s on 4 vCPUs (Intel Xeon).", "Together these used 36 vCPU-minutes."]}}